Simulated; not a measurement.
{"formula": "BaMg2MnSe4", "space_group": "Cmcm", "property": "altermagnetism and spin splitting", "method": {"name": "r²SCAN+rVV10", "program": "dft", "known_error": "Its classing of a given order agreed with a second analysis for all 137 antiferromagnets in our tests, so it is as sure as the calculated order and structure."}, "notes": ["The remaining notes are on the crystal's structure and ground state.", "Without a U, the gap in r²SCAN+rVV10 of a compound with moments on an open d shell can be several times too narrow.", "r²SCAN+rVV10 can choose the wrong magnetic order, or give one to a crystal that really has none."], "structure": {"cell": {"a": 4.092, "b": 13.781, "c": 13.846}, "sites": [["Ba", "4c", 0, 0.1216, 0.25], ["Mg", "8f", 0, 0.3746, 0.0499], ["Mn", "4c", 0, 0.8447, 0.25], ["Se", "4a", 0, 0, 0], ["Se", "4c", 0, 0.4431, 0.25], ["Se", "8f", 0, 0.2594, 0.607]], "relaxed_in": "r²SCAN+rVV10", "starting_structure": "a calculated one from the Alexandria database"}, "values": {"is_altermagnet": false, "largest_spin_moment_within_a_sphere_μB": 4.07}, "ground_state": {"method": "r²SCAN+rVV10", "program": "dft", "energy_above_hull_meV_per_atom": 83, "magnetic_order": "antiferromagnetic"}, "notes_on_the_results": {"notes": ["In the calculated order, spins are opposed in all of the Mn–Mn pairs at 4.09 Å. The real crystal's pattern can be another.", "It isn't an altermagnet, since a translation takes one spin's atoms to the other's, which makes the two spins' bands the same at every k-point. None of the orders that were searched is one."]}}